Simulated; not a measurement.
{"formula": "BaGeSi3O9", "space_group": "P-6c2", "property": "point defect", "of": {"defect": "Ge on Si's site"}, "method": {"name": "r²SCAN supercell at one k-point, searched from several starting structures in PBEsol, corrected for its size, and set against HSE06's band edges", "program": "VASP 6.6.1, with our DFT code for the band edges and the permittivity, and pydefect 0.10.1 for the correction", "known_error": "This sort of defect wasn't checked systematically, but donors' levels deeper than 0.1 eV were 0.4 eV from measured ones on average, and anion vacancies' 0.6 eV; formation energies were 0.5 eV off for Schottky and Frenkel pairs, nearly all in halides, and a like calculation of neutral oxygen vacancies was 0.8 eV off."}, "notes": ["Charges from +2 to −2 were calculated, in a supercell of 84 atoms whose images lie 9.6 Å apart. There, at one mean-value k-point, away from Γ, VASP relaxed 19 defect structures with PBEsol, and then, with r²SCAN, the best at each charge that the defect held. A relaxation stops, often at its first step in the second functional, once it is predicted to gain under 4 meV more in the first or 8 meV in the second, and that gain is counted. One that runs out of steps may have up to 50 meV left. The size correction (after Kumagai and Oba) uses a static permittivity of 7.6 to 8.5 by axis.", "An electron that might trap itself beside it wasn't sought. Only the nearest neighbours are listed, so longer bonds may be left out. HSE06 often makes so wide a gap too narrow, by a few tenths of an eV or, in the widest, by over 2 eV, so levels may lie further from one edge or both than is given, and one just inside the true gap may be missed. The edges' error also passes into the formation energies of charged states, and of those with a shallow or localised carrier.", "The remaining notes are on the crystal's structure and ground state.", "The gap in r²SCAN is typically 20 to 30% too narrow, by our tests."], "caution": "Some of these results are doubtful; see the notes after them.", "values": {"host_band_gap_eV": 6.0, "stable_charges": [0, -2], "transition_levels": [{"charges": "0/-2", "above_valence_band_eV": 5.31, "below_conduction_band_eV": 0.68}], "formation_energy_with_fermi_level_at_valence_band_top_eV": {"0": 0.45, "-1": 6.09, "-2": 11.08}, "formation_energy_with_fermi_level_in_mid_gap_eV": 0.45, "growth_for_these_energies": {"favours_the_defect": "most", "chemical_potentials_from_elements_at_0_K_eV": {"Ge": 0.0, "Si": -3.62}, "in_equilibrium_with": ["solid BaGe₄O₉ from the Materials Project"]}, "opposite_growth": {"chemical_potentials_from_elements_at_0_K_eV": {"Ge": 0.0, "Si": -3.31}, "in_equilibrium_with": ["solid SiO₂ from the Materials Project", "solid BaSi₂O₅ from the Materials Project"], "adds_to_formation_energy_eV": 0.31}, "capture_of_a_carrier": {"charge_before": -2, "captures": "hole", "zero_phonon_line_eV": 4.99, "relaxation_energy_eV": 1.78, "mean_phonon_energy_meV": 55, "huang_rhys_factor": 32.5, "classical_barrier_to_nonradiative_capture_eV": 1.44, "emission_peak_if_radiative_eV": 3.2, "emission_width_at_300_K_eV": 0.83}}, "structure": {"cell": {"a": 6.599, "c": 9.572}, "sites": [["Ba", "2a", 0, 0, 0], ["Ge", "2c", "1/3", "2/3", 0], ["Si", "6k", 0.4529, 0.039, 0.25], ["O", "6k", 0.4075, 0.2635, 0.25], ["O", "12l", 0.1013, 0.4281, 0.1097]], "relaxed_in": "r²SCAN", "starting_structure": "a calculated one from the Materials Cloud three-dimensional crystals database, as copied in the data set Massive Atomic Diversity"}, "ground_state": {"method": "r²SCAN", "program": "our DFT code", "energy_above_hull_meV_per_atom": 0, "magnetic_order": "none"}, "notes_on_the_results": {"notes": ["Aligned by the mean electrostatic potential, HSE06's valence-band top lies 0.86 eV below r²SCAN's, and its conduction-band bottom 0.33 eV above r²SCAN's, whose gap is 4.80 eV with the supercell's settings. Unless it is said below, a deep level stays put while those edges move, so its depth changes by that edge's shift.", "The level (0/−2) takes more than one electron at once (negative U), and there the charge −1 lies 0.33 eV higher.", "At a charge of 0, it has 4 O at 1.73 to 1.80 Å, where Si had 4 O at 1.61 to 1.65 Å. At a charge of −2, it has 3 O at 1.84 to 1.97 Å, where Si had 4 O at 1.61 to 1.65 Å (of which 1 O is now 2.62 Å away), and lies 0.4 Å off the site, and one O atom has moved 1.3 Å away from the defect's site. At a charge of +1 the defect has the localised hole. 65% of its orbital is on one O, with 21% in all on two more O nearby. The first O's bond to Si, of 1.60 Å, lengthens by 0.06 Å, its bond to Ge, of 1.85 Å, lengthens by 0.11 Å, and its bond to Ba, of 2.81 Å, lengthens by 0.13 Å.", "At a charge of −2 the defect can capture a hole from the valence-band top, which frees 4.99 eV. The atoms then move, by 3.4 amu^½ Å in mass-weighted distance, and give 1.78 eV to phonons, so the emission peaks at 3.20 eV. Of that relaxation, 0.45 eV is the correction for the cell's size, mostly for the ions' polarisation beyond it. The motion and its forces are only those within the cell. By the forces that set off that motion, the phonons' mean energy is 55 meV, and so the Huang–Rhys factor is 32. That makes the band 0.74 eV wide at half its height in the cold, and 0.83 eV at 300 K. The two states' parabolas cross 1.4 eV up, which is the classical barrier to capture without light. Any error in HSE06's gap passes into these energies. This capture is at the level (−1/−2), 4.99 eV above the valence-band top and 1.01 eV below the conduction-band bottom. That isn't among the levels above, since the state at a charge of −1 misses being stable by 0.33 eV where it comes nearest. In that state, with one unpaired electron and 78% of the atoms' spin on one Ge and two O, it has 4 O at 1.80 to 2.04 Å, where Si had 4 O at 1.61 to 1.65 Å, and lies 0.3 Å off the site. Stiff modes rule the phonons' mean energy, so the Huang–Rhys factor is a lower bound. The hole is taken from its band's edge, though by this method it first traps itself in this crystal, by 0.69 eV, which would lower the zero-phonon line by as much. In our tests in GaN, this method's emission peaks were 0.15 to 0.9 eV too low.", "A hole traps itself beside it by 0.70 eV, and in the perfect crystal by 0.69 eV, so the defect hardly binds it, and the energy and levels at a charge of +1 aren't counted.", "These numbers aren't settled, and are only for information. With the Fermi level at the valence-band top, the formation energy came out at 2.21 eV at a charge of +2 and −0.25 eV at +1. A localised carrier's energy is from an orbital of the distorted cell without it, and moves with its band edge from r²SCAN to HSE06. Counted from the valence-band top, the runs put the level (+1/0) at 0.70 eV.", "O₂ is taken as no richer than at 1000 K and 1 bar, and all else is at 0 K. With the Fermi level less than 0.46 eV below the conduction-band bottom its energy is below zero, so it would form until it had pushed the Fermi level back."]}, "run_times": {"this_property": ["Our DFT code, r²SCAN single point (28 atoms, 48 k-points): 13 s on 4 vCPUs (AMD EPYC).", "Our DFT code, HSE06 single point with band energies (28 atoms, 18 k-points, bands at 1 k-point): 77 s on 16 vCPUs (AMD EPYC).", "Our DFT code, r²SCAN single point with band energies (28 atoms, 75 k-points, bands at 4 k-points): 19 s on 4 vCPUs (AMD EPYC).", "Our DFT code, r²SCAN DFPT Γ-point phonons, permittivity and Born charges with their ground state (28 atoms, 48 k-points, further k-points of its own for the field's response): 85 s on 16 vCPUs (AMD EPYC).", "pydefect, finite-size charge corrections, 25 runs: 2 to 7 s each on 4 vCPUs (AMD EPYC), summing to 69 s.", "Its runs, timed or not, include those on the perfect crystal, and any on an element, but not those behind its hull of competing phases."]}}